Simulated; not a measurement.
{"formula": "CsNaPdAs2", "space_group": "Cmcm", "property": "spin–orbit splittings at the band edges", "method": {"name": "r²SCAN with spin–orbit coupling", "program": "dft", "known_error": "In our tests on 11 semiconductors with no atom heavier than tellurium, r²SCAN's split-off energies were typically 5% under the measured ones (in Carrier and Wei, arXiv:cond-mat/0403409), while its gaps are usually too narrow, and its spin splittings have had only one test against measurement (Sakano et al., arXiv:1205.3005)."}, "notes": ["The bands, and so the gap, were made self-consistent with spin–orbit coupling, with no atom moved.", "The crystal has an inversion, which with time reversal keeps every level twofold, so no band's spins are split.", "Coordinates of k are in the reciprocal axes of the conventional cell."], "caution": "The crystal's structure or ground state is in some doubt; see the notes after the results.", "values": {"r²SCAN_gap_without_the_coupling_eV": 0.81, "r²SCAN_gap_with_the_coupling_eV": 0.81, "valence_top_at": "zone-boundary point k = (0, 1, 0)", "conduction_bottom_at": "zone-boundary point k = (0.5, 0.5, 0)", "valence_spin_splitting_meV": 0, "valence_spin_splitting_coefficient_α_eV_Å": 0, "conduction_spin_splitting_meV": 0, "conduction_spin_splitting_coefficient_α_eV_Å": 0}, "structure": {"cell": {"a": 6.901, "b": 12.899, "c": 5.986}, "sites": [["Cs", "4c", 0, 0.4006, 0.25], ["Na", "4c", 0, 0.799, 0.25], ["Pd", "4a", 0, 0, 0], ["As", "8g", 0.1739, 0.125, 0.25]], "relaxed_in": "r²SCAN+rVV10", "starting_structure": "a calculated one, made by putting other elements into a structure from the Materials Project or the Crystallography Open Database and relaxing it with the learned potential PET-OMat"}, "ground_state": {"method": "r²SCAN+rVV10", "program": "dft", "energy_above_hull_meV_per_atom": 1, "magnetic_order": "none"}, "notes_on_the_results": {"notes": ["Without the coupling, neither edge is a threefold level that lies clear of the other bands, so no split-off energy is given.", "The remaining notes are on the crystal's structure and ground state.", "At its size, the gap in r²SCAN+rVV10 is typically 20 to 40% too narrow, by our tests, and can be under half the real one."]}, "run_times": {"this_property": ["r²SCAN single point, 2 runs (10 atoms): 10 s (36 k-points) and 22 s (160 k-points) on 4 vCPUs (Intel Xeon).", "r²SCAN single point with band energies (10 atoms, 96 k-points, bands at 95 k-points): 8 s on 16 vCPUs (AMD EPYC).", "r²SCAN single point with band energies, 3 runs (10 atoms, 96 k-points): from 19 s (bands at 15 k-points) to 28 s (bands at 52 k-points) on 4 vCPUs (Intel Xeon), summing to 66 s.", "r²SCAN+SOC single point with band energies (10 atoms, 72 k-points, with a search for the band edges over many further k-points): 13 s on 16 vCPUs (AMD EPYC).", "Together these used 12 vCPU-minutes."]}}